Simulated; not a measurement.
{"formula": "Hf2AlSi", "space_group": "P2_1/m", "property": "Bader charges", "method": {"name": "r²SCAN, with Bader's analysis of the density", "program": "our DFT code", "known_error": "In our tests on over 100 crystals, our DFT code's and VASP's mean charges of an element differed by 0.01 e in the median, and by about 0.3 e at most, in perchlorates, where our DFT code's match a calculation with all the electrons."}, "notes": ["A Bader charge is not an oxidation state: in a salt it's usually smaller, and in an alloy it also counts how the atoms share the space.", "Our own script averages the atoms' charges, and gives any maximum of the density on a bond between two like atoms of a non-metal or metalloid to those atoms.", "Electrons between the atoms, as in an electride, count as an atom's unless the density has a maximum there.", "The values leave out spin–orbit coupling."], "values": {"mean_charges_e": {"Hf": 1.22, "Al": -0.04, "Si": -2.4}, "mean_basin_volumes_Å3": {"Hf": 16.1, "Al": 15.5, "Si": 24.3}}, "structure": {"cell": {"a": 5.372, "b": 3.78, "c": 7.57, "beta": 110.5}, "sites": [["Hf", "2e", 0.2037, 0.25, 0.4207], ["Hf", "2e", 0.7308, 0.25, 0.9318], ["Al", "2e", 0.6243, 0.25, 0.2885], ["Si", "2e", 0.1386, 0.25, 0.7919]], "relaxed_in": "r²SCAN", "starting_structure": "a calculated one from the Alexandria database"}, "ground_state": {"method": "r²SCAN", "program": "our DFT code", "energy_above_hull_meV_per_atom": 52, "magnetic_order": "none"}, "run_times": {"this_property": ["Our DFT code, r²SCAN single point with Bader charges (8 atoms, 630 k-points): 19 s on 16 vCPUs (Intel Xeon)."]}}